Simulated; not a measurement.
{"formula": "La3Ti2O7", "space_group": "Fmmm", "property": "magnetic moments under pressure", "method": {"name": "r²SCAN+U (U = 1.4 eV on Ti), from cells of slightly less and more volume with the shape and atoms relaxed, at 0 K", "program": "dft", "known_error": "In our tests of r²SCAN on three strongly magnetic metals, the net moment's fall with pressure was within 12% of the measured one in two of them, but three times too small in YFe₂, and in 29 crystals whose d ln m/d ln V was 1 or more, another meta-GGA found no magnetic order in half, and typically differed by a factor of two in the rest."}, "notes": ["The remaining notes are on the crystal's structure and ground state.", "r²SCAN+U can choose the wrong magnetic order, or give one to a crystal that really has none.", "A U can give moments to a compound with one d electron that really has none, as it does the metal SrVO₃, and VO₂, whose ions really pair.", "With a U, an order of the d orbitals can distort a crystal far more than it really does."], "caution": "The crystal's structure or ground state is in some doubt; see the notes after the results.", "structure": {"cell": {"a": 5.434, "b": 5.735, "c": 20.561}, "sites": [["La", "4a", 0, 0, 0], ["La", "8i", 0, 0, 0.1843], ["Ti", "8i", 0, 0, 0.4021], ["O", "4b", 0, 0, 0.5], ["O", "8i", 0, 0, 0.2973], ["O", "16j", 0.25, 0.25, 0.0977]], "relaxed_in": "r²SCAN+U (U = 1.4 eV on Ti)", "starting_structure": "a calculated one from the Alexandria database"}, "values": {"log_moment_slope_with_log_volume": 0.9, "hydrostatic_bulk_modulus_GPa": 166}, "ground_state": {"method": "r²SCAN+U", "program": "dft", "energy_above_hull_meV_per_atom": 104, "magnetic_order": "antiferromagnetic"}, "notes_on_the_results": {"notes": ["With 2% less and more volume (steps of 0.02 in ln V), and the shape and atoms relaxed, in the same magnetic order, the pressure changes by +3.48 and −3.18 GPa, which is a bulk modulus of 166 GPa. Each 1% of volume changes a by 0.33%, b by 0.36% and c by 0.31%.", "The integral of the spin density's size, which is 0.16 μB per atom, changes by −1.79% when squeezed and by +1.79% when stretched, so d ln m/d ln V is 0.90.", "The remaining notes are on the crystal's structure and ground state.", "The crystal's relaxation began in space group I4/mmm with 12 atoms in the primitive cell, and didn't keep that symmetry.", "The lowest calculated mixture of competing phases rests on the fitted energy of Ti, with which that metal's compounds are usually off by 0.1 eV for each of its atoms, and seldom by over 0.3. Alloys and other metal-rich compounds of Ti are left out in r²SCAN+U, and one of them might lower the mixture.", "The crystal comes out as a metal with its U, which suits insulators: a U favours moments, and an order of charges or orbitals that would open a gap can be missed."]}, "run_times": {"this_property": ["r²SCAN+U relaxation in a fixed cell, 8 runs (24 atoms, 280 k-points, spin-polarised): from 47 s (2 steps) to 1.9 min (4 steps) on 16 vCPUs (AMD EPYC), summing to 11 min."]}}